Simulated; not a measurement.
{"formula": "Y3Cu2Sn4", "space_group": "C2/m", "property": "Mössbauer parameters", "of": {"nucleus": "119Sn"}, "method": {"name": "r²SCAN", "program": "dft", "known_error": "In our tests its isomer shifts missed 27 measured ones by 0.12 mm/s on average, and its splittings were typically a quarter off, and too large for tin(II)."}, "notes": ["The parameters are for atoms at rest. Velocities are for the γ ray of 23.87 keV. The splitting has the sign of eQVzz, for the excited level's tabulated quadrupole moment Q of −132 mb (Stone, IAEA, INDC(NDS)-0833, 2021). A site's number counts its element's sites in the structure's order.", "The isomer shift is against CaSnO₃ or SnO₂, from the density at the nucleus by a straight line that is fitted to the measured shifts of 27 sites. How well it ranks similar crystals hasn't been tested.", "Spin–orbit coupling is left out, which can move the gradients at and beside Sn. In our tests it moved some heavy elements' by next to nothing, and Bi's in Bi₂Se₃ by over half.", "Where the asymmetry is near 1, the signs and Vzz's axis say little."], "structure": {"cell": {"a": 11.398, "b": 4.497, "c": 8.646, "beta": 105.53}, "sites": [["Y", "2a", 0, 0, 0], ["Y", "4i", 0.343, 0, 0.3336], ["Cu", "4i", 0.4126, 0, 0.729], ["Sn", "4i", 0.0745, 0, 0.3908], ["Sn", "4i", 0.2887, 0, 0.9278]], "relaxed_in": "r²SCAN", "starting_structure": "a guess, made by putting other elements into a known structure and scaling its cell"}, "values": {"sites": {"Sn1": {"isomer_shift_mm_per_s": 1.7, "quadrupole_splitting_mm_per_s": -1.23, "Vzz_1e21_V_per_m2": 14.7, "asymmetry": 0.18, "Vzz_axis": "at 69° to its shortest bond (to Cu)"}, "Sn2": {"isomer_shift_mm_per_s": 1.8, "quadrupole_splitting_mm_per_s": 1.16, "Vzz_1e21_V_per_m2": -12.5, "asymmetry": 0.89, "Vzz_axis": "at 89° to its shortest bond (to Cu)"}}, "mean_isomer_shift_mm_per_s": 1.75}, "ground_state": {"method": "r²SCAN", "program": "dft", "energy_above_hull_meV_per_atom": 92, "magnetic_order": "none"}, "notes_on_the_results": {"notes": ["By Löwdin's projections, Sn1's valence shell holds 1.36 s and 3.29 p electrons, of which the p orbital along the axis of Vzz holds 0.93 electrons, and the two across it 1.18 each on average; Sn2's valence shell holds 1.35 s and 3.08 p electrons, of which the p orbital along the axis of Vzz holds 1.19 electrons, and the two across it 0.95 each on average. These counts move charge from anions to cations, so they compare only between sites with like neighbours, and to about 0.03 electron. In our tests such counts followed large changes of a gradient, but not always those of about 10%. In a few test crystals an s electron was worth about +3.6 mm/s of shift, and a p electron −0.4."]}, "run_times": {"this_property": ["r²SCAN single point with electric field gradients, 2 runs (9 atoms): 13 s (972 k-points) and 65 s (1,920 k-points) on 16 vCPUs.", "r²SCAN single point (9 atoms, 480 k-points): 23 s on 16 vCPUs (Intel Xeon).", "Together these used 27 vCPU-minutes."]}}